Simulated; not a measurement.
{"formula": "Sr2Au4Al3Sn", "space_group": "P-4m2", "property": "plasma frequency and Fermi velocity", "method": {"name": "r²SCAN", "program": "The DFT code and BoltzTraP2 26.3.1", "known_error": "In our tests on 28 metals, its plasma frequencies missed the measured ones by 13% in the median and were mostly too high, most of all in the magnets Fe and FeSn, at 1.7 and 2.6 times the measured."}, "notes": ["BoltzTraP2 interpolated the bands from 594 irreducible k-points. The sums over the Fermi surface are at 300 K, without spin–orbit coupling. The plasma frequency is Drude's, unscreened. All electrons are taken to have one mean free path λ, which isn't calculated. Correlations that make electrons heavier are left out."], "structure": {"cell": {"a": 4.537, "c": 10.737}, "sites": [["Sr", "2g", 0, 0.5, 0.2441], ["Au", "1a", 0, 0, 0], ["Au", "1b", 0.5, 0.5, 0], ["Au", "2g", 0, 0.5, 0.6452], ["Al", "1c", 0.5, 0.5, 0.5], ["Al", "2g", 0, 0.5, 0.883], ["Sn", "1d", 0, 0, 0.5]], "relaxed_in": "r²SCAN", "starting_structure": "a calculated one from the Alexandria database"}, "values": {"plasma_frequency_eV": 4.73, "rms_fermi_velocity_1e5_m_per_s": 7.16, "resistivity_times_mean_free_path_1e-16_ohm_m2": 16.3, "lowest_plasma_frequency_eV": 2.1, "highest_plasma_frequency_eV": 5.6, "resistivity_times_mean_free_path_along_best_axis_1e-16_ohm_m2": 11.8, "resistivity_times_mean_free_path_along_worst_axis_1e-16_ohm_m2": 73.5}, "ground_state": {"method": "r²SCAN", "program": "dft", "energy_above_hull_meV_per_atom": 40, "magnetic_order": "none"}, "notes_on_the_results": {"notes": ["The plasma frequency is 5.60 eV in the ab plane and 2.10 along c, with a root mean square of 4.73. On their own k-mesh, these sums have 0.37 states per eV and atom at the Fermi level.", "The resistivity times λ is 11.8 × 10⁻¹⁶ Ω m² in the ab plane and 73.5 along c, with a harmonic mean of 16.3."]}, "run_times": {"this_property": ["r²SCAN single point with band energies (10 atoms, 196 k-points, bands at 42 k-points): 25 s on 4 vCPUs (AMD EPYC).", "r²SCAN single point with band energies, 6 runs (10 atoms, 196 k-points): from 13 s (bands at 105 k-points) to 38 s (bands at 320 k-points) on 16 vCPUs (AMD EPYC), summing to 2.6 min.", "BoltzTraP2, band interpolation and Boltzmann transport, 4 runs (10 atoms): from 5 s (6 bands, 42 irreducible k-points) to 13 s (7 bands, 594 irreducible k-points) on 4 vCPUs (AMD EPYC), summing to 35 s.", "Together these used 46 vCPU-minutes."]}}